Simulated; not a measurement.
{"series": "Ions by the loss of Cp from CoCp(CO)ₙ, in the gas", "what_changes": "the number of CO ligands, n", "about": "These values are gathered from the members' own records, and the series may have further members that aren't given here. A pair of members is compared in the methods that have both. The methods disagree on it if two put it in opposite orders, each by more than any stated margin, and it's otherwise too close to tell if one is within that margin. Signs are counted likewise. A percentage is null where the mean size is within the margin. Agreement between methods doesn't show that they're right.", "quantities": [{"quantity": "the threshold at 0 K of dissociative attachment, with the electron on what is lost, in eV", "methods_and_checks": ["A threshold is the least energy that an electron has to bring for the parts at rest, with no barrier or resonance calculated, and a negative one means that the step gives out energy. Single points in PySCF, in a triple-zeta basis with diffuse functions (quadruple zeta for CCSD(T)), on ωB97X-D3(BJ) structures, with a shared spin–orbit shift and, unless the value is vertical, zero-point energy. A member may never have been made. Each ion has the lowest form that any start reached. Other isomers weren't searched for, and may lie lower. Thresholds of attachment aren't checked against measurements."], "members": [{"member": "e⁻ + CoCp → Co + Cp⁻", "note": "ωB97M-V is 0.38 eV from CCSD(T) for this value, so the main value is unsure.", "ωB97M-V": 1.29, "PBE0-D3(BJ)": 1.1, "r²SCAN-D4": 1.18, "B2GP-PLYP-D3(BJ)": 1.15, "CCSD(T)": 1.67}, {"member": "e⁻ + CoCp(CO) → Co(CO) + Cp⁻", "note": "In ωB97M-V, Co(CO) is a mixture of spins (⟨S²⟩ is 0.99, against 0.75 for a pure doublet), and no energy is corrected for that.", "ωB97M-V": 2.04, "PBE0-D3(BJ)": 2.11, "r²SCAN-D4": 2.18, "B2GP-PLYP-D3(BJ)": 2.24, "CCSD(T)": 2.38}, {"member": "e⁻ + CoCp(CO)2 → Co(CO)2 + Cp⁻", "note": "ωB97M-V is 0.80 eV from CCSD(T) for this value, so the main value is unsure. In the reference determinant of B2GP-PLYP-D3(BJ), Co(CO)2 is a mixture of spins (⟨S²⟩ is 0.92, against 0.75 for a pure doublet), which makes B2GP-PLYP-D3(BJ) less sure.", "ωB97M-V": 1.55, "PBE0-D3(BJ)": 1.65, "r²SCAN-D4": 2.09, "B2GP-PLYP-D3(BJ)": 1.99, "CCSD(T)": 2.35}], "agreement": {"margin": 0.05, "all methods": {"on_each_member's_sign": {"agree": 3, "disagree": 0}, "on_each_pair's_order": {"agree": 2, "disagree": 0, "too_close_to_tell": 1}}, "PBE0-D3(BJ) against ωB97M-V": {"on_each_member's_sign": {"agree": 3, "disagree": 0}, "on_each_pair's_order": {"agree": 3, "disagree": 0}, "mean_difference": -0.00667, "mean_absolute_difference_as_percent_of_the_mean_size": 7.4, "mean_absolute_difference_in_changes_between_members_as_percent_of_their_mean_size": 38.7}, "r²SCAN-D4 against ωB97M-V": {"on_each_member's_sign": {"agree": 3, "disagree": 0}, "on_each_pair's_order": {"agree": 3, "disagree": 0}, "mean_difference": 0.19, "mean_absolute_difference_as_percent_of_the_mean_size": 16.2, "mean_absolute_difference_in_changes_between_members_as_percent_of_their_mean_size": 86.7}, "B2GP-PLYP-D3(BJ) against ωB97M-V": {"on_each_member's_sign": {"agree": 3, "disagree": 0}, "on_each_pair's_order": {"agree": 3, "disagree": 0}, "mean_difference": 0.167, "mean_absolute_difference_as_percent_of_the_mean_size": 16.0, "mean_absolute_difference_in_changes_between_members_as_percent_of_their_mean_size": 77.3}, "CCSD(T) against ωB97M-V": {"on_each_member's_sign": {"agree": 3, "disagree": 0}, "on_each_pair's_order": {"agree": 2, "disagree": 0, "too_close_to_tell": 1}, "mean_difference": 0.507, "mean_absolute_difference_as_percent_of_the_mean_size": 31.1, "mean_absolute_difference_in_changes_between_members_as_percent_of_their_mean_size": 61.3}}}, {"quantity": "the threshold at 0 K of dissociative ionisation, in eV", "methods_and_checks": ["A threshold is the least energy that an electron has to bring for the parts at rest, with no barrier or resonance calculated, and a negative one means that the step gives out energy. Single points in PySCF, in a triple-zeta basis with diffuse functions (quadruple zeta for CCSD(T)), on ωB97X-D3(BJ) structures, with a shared spin–orbit shift and, unless the value is vertical, zero-point energy. A member may never have been made. Each ion has the lowest form that any start reached. Other isomers weren't searched for, and may lie lower. The check that follows covers only the members that are marked as within it. On 16 measured thresholds of dissociative ionisation (of halomethanes, three hydrides and three carbonyls), ωB97M-V is off by a mean of 0.25 eV (2.1%), which passes the limit of 3% that was set beforehand, as do its trends."], "members": [{"member": "e⁻ + CoCp → Co⁺ + Cp + 2 e⁻", "note": "ωB97M-V is 0.55 eV from CCSD(T) for this value, so the main value is unsure. CCSD(T) is unsure, since its triples move it by 0.67 eV for this value.", "ωB97M-V": 10.33, "PBE0-D3(BJ)": 10.45, "r²SCAN-D4": 10.84, "B2GP-PLYP-D3(BJ)": 10.41, "CCSD(T)": 10.88}, {"member": "e⁻ + CoCp(CO) → Co(CO)⁺ + Cp + 2 e⁻", "note": "ωB97M-V is 0.70 eV from CCSD(T) for this value, so the main value is unsure. CCSD(T) is unsure, since its triples move it by 0.79 eV for this value.", "ωB97M-V": 10.43, "PBE0-D3(BJ)": 10.63, "r²SCAN-D4": 11.14, "B2GP-PLYP-D3(BJ)": 10.73, "CCSD(T)": 11.13}, {"member": "e⁻ + CoCp(CO)2 → Co(CO)2⁺ + Cp + 2 e⁻", "note": "ωB97M-V is 1.33 eV from CCSD(T) for this value, so the main value is unsure. CCSD(T) is unsure, since its triples move it by 1.55 eV for this value.", "ωB97M-V": 9.99, "PBE0-D3(BJ)": 10.23, "r²SCAN-D4": 11.12, "B2GP-PLYP-D3(BJ)": 11.57, "CCSD(T)": 11.32}], "agreement": {"margin": 0.05, "all methods": {"on_each_member's_sign": {"agree": 3, "disagree": 0}, "on_each_pair's_order": {"agree": 1, "disagree": 2}}, "PBE0-D3(BJ) against ωB97M-V": {"on_each_member's_sign": {"agree": 3, "disagree": 0}, "on_each_pair's_order": {"agree": 3, "disagree": 0}, "mean_difference": 0.187, "mean_absolute_difference_as_percent_of_the_mean_size": 1.8, "mean_absolute_difference_in_changes_between_members_as_percent_of_their_mean_size": 27.3}, "r²SCAN-D4 against ωB97M-V": {"on_each_member's_sign": {"agree": 3, "disagree": 0}, "on_each_pair's_order": {"agree": 1, "disagree": 1, "too_close_to_tell": 1}, "mean_difference": 0.783, "mean_absolute_difference_as_percent_of_the_mean_size": 7.6, "mean_absolute_difference_in_changes_between_members_as_percent_of_their_mean_size": 140.9}, "B2GP-PLYP-D3(BJ) against ωB97M-V": {"on_each_member's_sign": {"agree": 3, "disagree": 0}, "on_each_pair's_order": {"agree": 1, "disagree": 2}, "mean_difference": 0.653, "mean_absolute_difference_as_percent_of_the_mean_size": 6.4, "mean_absolute_difference_in_changes_between_members_as_percent_of_their_mean_size": 340.9}, "CCSD(T) against ωB97M-V": {"on_each_member's_sign": {"agree": 3, "disagree": 0}, "on_each_pair's_order": {"agree": 1, "disagree": 2}, "mean_difference": 0.86, "mean_absolute_difference_as_percent_of_the_mean_size": 8.4, "mean_absolute_difference_in_changes_between_members_as_percent_of_their_mean_size": 177.3}}}, {"quantity": "the threshold at 0 K of dissociative attachment, with the electron on what remains, in eV", "methods_and_checks": ["A threshold is the least energy that an electron has to bring for the parts at rest, with no barrier or resonance calculated, and a negative one means that the step gives out energy. Single points in PySCF, in a triple-zeta basis with diffuse functions (quadruple zeta for CCSD(T)), on ωB97X-D3(BJ) structures, with a shared spin–orbit shift and, unless the value is vertical, zero-point energy. A member may never have been made. Each ion has the lowest form that any start reached. Other isomers weren't searched for, and may lie lower. Thresholds of attachment aren't checked against measurements."], "members": [{"member": "e⁻ + CoCp → Co⁻ + Cp", "ωB97M-V": 2.08, "PBE0-D3(BJ)": 1.96, "r²SCAN-D4": 1.96, "B2GP-PLYP-D3(BJ)": 2.12, "CCSD(T)": 2.42}, {"member": "e⁻ + CoCp(CO) → Co(CO)⁻ + Cp", "note": "In ωB97M-V, Co(CO)⁻ is a mixture of spins (⟨S²⟩ is 2.25, against 2.00 for a pure triplet), and no energy is corrected for that.", "ωB97M-V": 3.2, "PBE0-D3(BJ)": 3.04, "r²SCAN-D4": 2.87, "B2GP-PLYP-D3(BJ)": 3.27, "CCSD(T)": 3.22}, {"member": "e⁻ + CoCp(CO)2 → Co(CO)2⁻ + Cp", "note": "The methods disagree on the spin of Co(CO)2⁻: the triplet is lower in B2GP-PLYP-D3(BJ), by up to 0.11 eV. The relaxed Co(CO)2⁻ is taken as the singlet in every method. ωB97M-V is 0.90 eV from CCSD(T) for this value, so the main value is unsure. Its own record has more doubts.", "ωB97M-V": 2.64, "PBE0-D3(BJ)": 2.5, "r²SCAN-D4": 2.74, "B2GP-PLYP-D3(BJ)": 4.29, "CCSD(T)": 3.54}], "agreement": {"margin": 0.05, "all methods": {"on_each_member's_sign": {"agree": 3, "disagree": 0}, "on_each_pair's_order": {"agree": 2, "disagree": 1}}, "PBE0-D3(BJ) against ωB97M-V": {"on_each_member's_sign": {"agree": 3, "disagree": 0}, "on_each_pair's_order": {"agree": 3, "disagree": 0}, "mean_difference": -0.14, "mean_absolute_difference_as_percent_of_the_mean_size": 5.3, "mean_absolute_difference_in_changes_between_members_as_percent_of_their_mean_size": 3.6}, "r²SCAN-D4 against ωB97M-V": {"on_each_member's_sign": {"agree": 3, "disagree": 0}, "on_each_pair's_order": {"agree": 3, "disagree": 0}, "mean_difference": -0.117, "mean_absolute_difference_as_percent_of_the_mean_size": 6.9, "mean_absolute_difference_in_changes_between_members_as_percent_of_their_mean_size": 38.4}, "B2GP-PLYP-D3(BJ) against ωB97M-V": {"on_each_member's_sign": {"agree": 3, "disagree": 0}, "on_each_pair's_order": {"agree": 2, "disagree": 1}, "mean_difference": 0.587, "mean_absolute_difference_as_percent_of_the_mean_size": 22.2, "mean_absolute_difference_in_changes_between_members_as_percent_of_their_mean_size": 143.8}, "CCSD(T) against ωB97M-V": {"on_each_member's_sign": {"agree": 3, "disagree": 0}, "on_each_pair's_order": {"agree": 2, "disagree": 1}, "mean_difference": 0.42, "mean_absolute_difference_as_percent_of_the_mean_size": 15.9, "mean_absolute_difference_in_changes_between_members_as_percent_of_their_mean_size": 78.6}}}]}